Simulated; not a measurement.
{"formula": "Sr3Ir7Zn2", "space_group": "R-3m", "property": "electric field gradients and quadrupole couplings", "method": {"name": "r²SCAN", "program": "dft", "known_error": "These runs use the DFT code's usual PAW data, as the ground state did."}, "notes": ["The gradients are for atoms at rest. Vzz is the tensor's principal value of largest size. A coupling is the size of eQVzz/h, for the isotope's tabulated quadrupole moment Q (Stone, IAEA, INDC(NDS)-0833, 2021). A site's number counts its element's sites in the structure's order.", "Spin–orbit coupling is left out, which can move the gradients at and beside Ir. In our tests it moved some heavy elements' by next to nothing, and Bi's in Bi₂Se₃ by over half.", "The gradients are those of the magnetic state, whose order, uneven filling of the orbitals or slight distortion can give a site a gradient or an asymmetry that the structure's symmetry forbids. Where it makes a site's atoms differ, the largest is given. An NQR line leaves out the hyperfine field of that order, which would split it."], "caution": "Some of these results are doubtful; see the notes after them.", "structure": {"cell": {"a": 5.453, "c": 25.41}, "sites": [["Sr", "3a", 0, 0, 0], ["Sr", "6c", 0, 0, 0.1406], ["Ir", "3b", 0, 0, 0.5], ["Ir", "18h", 0.1635, 0.8365, 0.2515], ["Zn", "6c", 0, 0, 0.3352]], "relaxed_in": "r²SCAN", "starting_structure": "a guess, made by putting other elements into another crystal's structure, and relaxing or resizing it with learned potentials"}, "values": {"sites": {"Sr1": {"Vzz_1e21_V_per_m2": 1.84, "asymmetry": 0.0, "isotope": "87Sr", "quadrupole_coupling_size_MHz": 13.6, "highest_NQR_line_MHz": 2.26}, "Sr2": {"Vzz_1e21_V_per_m2": -0.19, "asymmetry": 0.0, "isotope": "87Sr", "quadrupole_coupling_size_MHz": 1.43, "highest_NQR_line_MHz": 0.238}, "Ir1": {"Vzz_1e21_V_per_m2": -19.1, "asymmetry": 0.0, "Vzz_axis": "along c", "isotope": "191Ir", "quadrupole_coupling_size_MHz": 378, "highest_NQR_line_MHz": 189}, "Ir2": {"Vzz_1e21_V_per_m2": -20.4, "asymmetry": 0.01, "Vzz_axis": "at 63° to its shortest bond (to Zn)", "isotope": "191Ir", "quadrupole_coupling_size_MHz": 402, "highest_NQR_line_MHz": 201}, "Zn": {"Vzz_1e21_V_per_m2": -9.22, "asymmetry": 0.0, "isotope": "67Zn", "quadrupole_coupling_size_MHz": 27.2, "highest_NQR_line_MHz": 8.16}}}, "ground_state": {"method": "r²SCAN", "program": "dft", "energy_above_hull_meV_per_atom": 0, "magnetic_order": "ferromagnetic", "kind_of_order_is_decided_in_this_method": false}, "notes_on_the_results": {"notes": ["By Löwdin's projections in the DFT code, Ir1's d orbitals hold 7.92 electrons, and dxy + dx²−y² − (dxz + dyz)/2 − dz² is +0.38, with z along the axis of Vzz; Ir2's d orbitals hold 8.09 electrons, and dxy + dx²−y² − (dxz + dyz)/2 − dz² is +0.36, with z along the axis of Vzz. These counts move charge from anions to cations, so they compare only between sites with like neighbours, and to about 0.03 electron. A positive imbalance makes Vzz more positive, but uneven p orbitals, which aren't counted, often outweigh it.", "The gradient at Ir1 and Ir2 is less sure than the known error says.", "At Sr1, Sr2 and Zn, a coarser mesh of k-points may change the gradient by up to a quarter, or by 0.04 × 10²¹ V/m² where it is small.", "The remaining notes are on the crystal's structure and ground state.", "The magnetic order is undecided, since the lowest states are too close to rank with confidence. DFT often gives a metal weak moments that the real one lacks, so this one's may not be real.", "The moments vanish in a run with spin–orbit coupling, so the magnetic order that is given may exist only without it."]}, "run_times": {"this_property": ["r²SCAN single point with electric field gradients (12 atoms, 864 k-points, spin-polarised): 1.7 min on 16 vCPUs (Intel Xeon).", "r²SCAN single point with electric field gradients on a coarser k-mesh as a check (12 atoms, 500 k-points, spin-polarised): 2.8 min on 4 vCPUs (Intel Xeon).", "r²SCAN single point (12 atoms, 500 k-points, spin-polarised): 42 s on 16 vCPUs (AMD EPYC).", "Together these used 49 vCPU-minutes."]}}